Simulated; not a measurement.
{"formula": "HfZr2S6", "space_group": "C2/m", "property": "relaxed structure and formation energy", "method": {"name": "r²SCAN+rVV10", "program": "dft", "known_error": "On layered crystals in our tests, it missed measured formation enthalpies by 0.08 eV per atom and volumes by 1.9% on average. Its competing phases and elements may have used one too. Put on one zero, their energies agreed within 0.13 meV per atom in nine of ten, but about one magnetic run in fifty ended in another state."}, "notes": ["A learned potential took the relaxation's first steps, and DFT finished it. No distortion of lower symmetry was looked for, except any that an order of spins or orbitals brings, so the crystal may be unstable against one.", "The values with spin–orbit coupling rest on a further run, with no atom moved. All the others leave it out.", "The hull is built from a list of measured and predicted phases of these elements, in the same method. Most of those were relaxed by a learned potential and then loosely by DFT, which in a few left the potential's cell as it was.", "In our tests the cohesive energies of 22 transition metals missed by 0.4 eV per atom on average, and a compound carries its elements' errors in proportion.", "A label such as S1 counts that element's sites, in the structure's order.", "The formation energy is relative to hcp Hf, ω-Zr (lower in r²SCAN+rVV10 than its usual form) and orthorhombic S₈.", "Our list of phases has no other structure of this formula, so none was compared.", "The gap in r²SCAN+rVV10 is typically 20 to 30% too narrow, by our tests."], "structure": {"cell": {"a": 13.339, "b": 3.659, "c": 8.639, "beta": 104.42}, "sites": [["Hf", "2a", 0, 0, 0], ["Zr", "4i", 0.3334, 0, 0.6676], ["S", "4i", 0.0283, 0, 0.3019], ["S", "4i", 0.3045, 0, 0.3626], ["S", "4i", 0.364, 0, 0.9728]], "relaxed_in": "r²SCAN+rVV10", "before_relaxation": {"source": "a calculated one from the Alexandria database", "space_group": "C2/m", "cell": {"a": 14.498, "b": 3.675, "c": 9.412, "beta": 111.48}, "sites": [["Hf", "2a", 0, 0, 0], ["Zr", "4i", 0.3334, 0, 0.6676], ["S", "4i", 0.0338, 0, 0.2858], ["S", "4i", 0.2992, 0, 0.3783], ["S", "4i", 0.3699, 0, 0.9575]]}}, "values": {"formation_energy_eV_per_atom": -1.799, "energy_above_hull_meV_per_atom": 1, "cohesive_energy_eV_per_atom": 5.92, "band_gap_eV": 1.19, "gap_is_direct": false, "least_direct_gap_eV": 1.25, "density_g_per_cm3": 4.5, "volume_Å3_per_atom": 22.69, "magnetic_order": "none", "formation_energy_with_spin_orbit_eV_per_atom": -1.798, "band_gap_with_spin_orbit_eV": 1.18, "least_direct_gap_with_spin_orbit_eV": 1.24, "dimensions_of_bonding": 2, "is_polar": false, "nearest_neighbours_Å": {"Hf–S": 2.54, "Zr–S": 2.56}, "neighbours": {"Hf": "6 S (2 at 2.54 and 4 at 2.55 Å) [HfS₆ octahedron]", "Zr": "6 S (4 at 2.56 and 2 at 2.57 Å) [ZrS₆ octahedron]", "S1": "1 Hf at 2.54 Å and 2 Zr at 2.56 Å", "S2": "3 Zr (2 at 2.56 and 1 at 2.57 Å)", "S3": "2 Hf at 2.55 Å and 1 Zr at 2.57 Å"}, "shortest_distances_of_other_pairs_Å": {"Hf–Zr": 3.65, "Hf–Hf": 3.66, "Zr–Zr": 3.66}, "lowest_mixture_of_other_formulas": [{"formula": "ZrS2", "space_group": "P-3m1", "share_of_atoms": 0.667, "formation_energy_eV_per_atom": -1.796, "structure_is_from": "the Materials Project"}, {"formula": "HfS2", "space_group": "P-3m1", "share_of_atoms": 0.333, "formation_energy_eV_per_atom": -1.806, "structure_is_from": "the Materials Project"}], "energy_above_that_mixture_meV_per_atom": 1}, "notes_on_the_results": {"notes": ["Through its 6 S, Hf shares edges with 2 Hf and 4 Zr. Through its 6 S, Zr shares edges with 2 Hf and 4 Zr.", "The strongest bonds, judged by their lengths, form layers, and the shortest contact between those is S–S at 3.65 Å.", "No moments survive from a start with parallel spins.", "The band gap is indirect, from a point near k = (0.17, 0, 0.17) to the zone-boundary point k = (0, 0, 0.5). At their nearest, the two edges' k-points lie 0.24 Å⁻¹ apart. The least direct gap lies at a point near k = (0.15, 0, 0.23). Here k is in the reciprocal axes of the conventional cell."]}, "run_times": {"relaxation_and_ground_state": ["The learned potential PET-MAD, first guess at the structure, which DFT may not use (9 atoms): 15 s on 4 vCPUs (Intel Xeon).", "r²SCAN+rVV10 single point, 2 runs (9 atoms): 9 s (36 k-points) and 15 s (48 k-points, spin-polarised) on 4 vCPUs (AMD EPYC).", "r²SCAN+rVV10 relaxation, 2 runs (9 atoms): 10 s (200 k-points, 4 steps) and 12 s (48 k-points, 7 steps) on 16 vCPUs (AMD EPYC).", "r²SCAN+rVV10 single point with band energies (9 atoms, 60 k-points, bands at 104 k-points): 7 s on 16 vCPUs (AMD EPYC).", "r²SCAN+rVV10 single point with band energies, 2 runs (9 atoms, 60 k-points): 12 s (bands at 26 k-points) and 17 s (bands at 43 k-points) on 4 vCPUs (AMD EPYC).", "r²SCAN+rVV10+SOC single point with band energies (9 atoms, 36 k-points, bands at 13 k-points): 8 s on 16 vCPUs (AMD EPYC).", "Together these used 14 vCPU-minutes."]}}